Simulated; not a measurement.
{"formula": "PaNCl", "space_group": "Pmmn", "property": "effective masses", "method": {"name": "r²SCAN+rVV10 without spin–orbit coupling or phonons, as the bare bands' conductivity masses, averaged over each edge's carriers at 300 K", "program": "The DFT code and BoltzTraP2 26.3.1", "known_error": "We have no test on magnets or on bands as narrow as its holes', whose masses depend strongly on the functional, and whose real carriers often hop as small polarons."}, "notes": ["The layers lie in the ab plane.", "A carrier's mass is the harmonic mean over directions.", "The distance to the next band is the least at one k-point, among the states within 0.1 eV of the edge.", "A density-of-states mass is that of one band with both spins which would hold as many carriers.", "The moments are held in their order, which a real crystal may have lost at 300 K. Another order, even of nearly the same energy, can halve or double a heavy mass.", "In reality an actinide's 5f bands are much changed by spin–orbit coupling and by correlation, which are left out, so the figures for any edge that is made of them are only a rough guide.", "Coordinates of k are in the reciprocal axes of the conventional cell.", "The remaining notes are on the crystal's structure and ground state.", "Few compounds of Pa have been made, so a missing competing phase is likelier than usual.", "A partly filled 5f shell has several states in r²SCAN, and a calculation can end in one that is up to 0.1 eV per atom above the lowest, with another gap and another ranking of the magnetic orders.", "r²SCAN puts the filled 5f levels of protactinium too high and the empty ones too low, so the real gap may be much wider than r²SCAN's, as it was by 1.5 to 2 eV in our tests of three dioxides.", "The ground state's two gaps alone don't show whether spin–orbit coupling has inverted the bands.", "r²SCAN+rVV10 can choose the wrong magnetic order, or give one to a crystal that really has none."], "caution": "Some of these results are doubtful; see the notes after them.", "structure": {"origin_choice": 2, "cell": {"a": 3.973, "b": 4.005, "c": 8.515}, "sites": [["Pa", "2a", 0.25, 0.25, 0.1339], ["N", "2b", 0.25, 0.75, 0.0105], ["Cl", "2b", 0.25, 0.75, 0.633]], "relaxed_in": "r²SCAN+rVV10", "starting_structure": "a calculated one, made by putting other elements into a structure from the Materials Project or the Crystallography Open Database and relaxing it with the learned potential PET-OMat"}, "values": {"electron_mass_mₑ": 3.0, "electron_masses_by_direction_mₑ": {"along b": 2.4, "along a": 2.6, "along c": 5.1}, "electron_mass_within_layers_mₑ": 2.5, "electron_density_of_states_mass_mₑ": 4.3, "effective_density_of_conduction_states_at_300_K_per_cm3": 2.3e+20, "conduction_bottom_at": "zone-boundary point k = (0.5, 0.5, 0)", "distance_to_the_next_conduction_band_of_its_spin_eV": 0.0, "distance_to_the_conduction_bottom_of_the_other_spin_eV": 0.46, "hole_mass_mₑ": 4.6, "hole_masses_by_direction_mₑ": {"along b": 1.8, "along a": 15, "along c": 48}, "hole_mass_within_layers_mₑ": 3.2, "hole_density_of_states_mass_mₑ": 11, "effective_density_of_valence_states_at_300_K_per_cm3": 8.7e+20, "valence_top_at": "near k = (0.32, 0.38, 0.46)", "distance_to_the_next_valence_band_of_its_spin_eV": 0.0, "distance_to_the_valence_top_of_the_other_spin_eV": 2.78}, "ground_state": {"method": "r²SCAN+rVV10", "program": "dft", "energy_above_hull_meV_per_atom": 146, "magnetic_order": "ferromagnetic", "kind_of_order_is_decided_in_this_method": false}, "notes_on_the_results": {"notes": ["Two bands of one spin meet at the conduction bottom, to within 5 meV.", "HSE06 puts the conduction bottom near k = (0.45, 0.43, 0), so the electrons' masses may differ from these.", "HSE06 puts the valence top at zone-boundary point k = (0, 0.5, 0), so the holes' masses may differ from these.", "The gap of these bands, 0.23 eV, is well under HSE06's, 1.35, so their edges may be other states than the real ones, or have other shapes.", "The remaining notes are on the crystal's structure and ground state.", "The crystal lies 146 meV per atom above another structure of this formula, one from OQMD in space group R-3m.", "The ground state's moments on protactinium are the spins alone, without the orbital moments that spin–orbit coupling brings. The real moments on protactinium, and their order, may be quite different, or they may vanish.", "The magnetic order is undecided, since the lowest states are too close to rank with confidence."]}, "run_times": {"this_property": ["r²SCAN+rVV10 single point with band energies, 5 runs (6 atoms, 320 k-points, spin-polarised): from 11 s (bands at 265 k-points) to 28 s (bands at 320 k-points) on 16 vCPUs, summing to 84 s.", "r²SCAN+rVV10 single point with band energies (6 atoms, 320 k-points, bands at 2 k-points, spin-polarised): 13 s on 4 vCPUs (AMD EPYC).", "BoltzTraP2, band interpolation and Boltzmann transport (6 atoms, 9 bands, 588 irreducible k-points): 9 s on 4 vCPUs (Intel Xeon).", "Together these used 24 vCPU-minutes."]}}